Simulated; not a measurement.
{"formula": "ZrZnSb2", "space_group": "Amm2", "property": "electric field gradients and quadrupole couplings", "method": {"name": "r²SCAN", "program": "dft", "known_error": "In our tests on 74 crystals, 83 quadrupole couplings of various elements lay typically 10% from the measured ones, and within 25% four times in five, though small ones can be far off."}, "notes": ["The gradients are for atoms at rest. Vzz is the tensor's principal value of largest size. A coupling is the size of eQVzz/h, for the isotope's tabulated quadrupole moment Q (Stone, IAEA, INDC(NDS)-0833, 2021). A site's number counts its element's sites in the structure's order.", "Spin–orbit coupling is left out, which can move the gradients at and beside Sb. In our tests it moved some heavy elements' by next to nothing, and Bi's in Bi₂Se₃ by over half."], "caution": "Some of these results are doubtful; see the notes after them.", "values": {"sites": {"Zr": {"Vzz_1e21_V_per_m2": 2.53, "asymmetry": 0.15, "isotope": "91Zr", "quadrupole_coupling_size_MHz": 10.8, "highest_NQR_line_MHz": 3.22}, "Zn": {"Vzz_1e21_V_per_m2": 3.41, "asymmetry": 0.26, "isotope": "67Zn", "quadrupole_coupling_size_MHz": 10.1, "highest_NQR_line_MHz": 2.98}, "Sb1": {"Vzz_1e21_V_per_m2": 15.4, "asymmetry": 0.98, "isotope": "121Sb", "quadrupole_coupling_size_MHz": 203, "highest_NQR_line_MHz": 53.8}, "Sb2": {"Vzz_1e21_V_per_m2": 12.8, "asymmetry": 0.67, "Vzz_axis": "along c (towards a neighbouring Zn)", "isotope": "121Sb", "quadrupole_coupling_size_MHz": 169, "highest_NQR_line_MHz": 47.1}}}, "structure": {"cell": {"a": 4.081, "b": 3.905, "c": 11.291}, "sites": [["Zr", "2a", 0, 0, 0], ["Zn", "2b", 0.5, 0, 0.1856], ["Sb", "2a", 0, 0, 0.7077], ["Sb", "2b", 0.5, 0, 0.4248]], "relaxed_in": "r²SCAN", "starting_structure": "a calculated one from the Alexandria database"}, "ground_state": {"method": "r²SCAN", "program": "dft", "energy_above_hull_meV_per_atom": 65, "magnetic_order": "none"}, "notes_on_the_results": {"notes": ["By Löwdin's projections, Sb1's p orbital along the axis of Vzz holds 1.24 electrons, and the two across it 1.27 each on average; Sb2's p orbital along the axis of Vzz holds 1.25 electrons, and the two across it 1.24 each on average. These counts move charge from anions to cations, so they compare only between sites with like neighbours, and to about 0.03 electron. In our tests an imbalance of under 0.2 electron followed the gradient poorly.", "At Zr and Zn, a coarser mesh of k-points may change the gradient by up to a quarter, or by 0.04 × 10²¹ V/m² where it is small.", "Where the asymmetry is near 1, Vzz's sign and axis say little.", "The remaining notes are on the crystal's structure and ground state.", "The crystal's relaxation began in space group Pm with 4 atoms in the primitive cell, and ended within 0.03 Å of the higher symmetry of space group Amm2."]}, "run_times": {"this_property": ["r²SCAN single point with electric field gradients, 2 runs (4 atoms): 32 s (4,200 k-points) and 69 s (11,020 k-points) on 16 vCPUs (AMD EPYC).", "r²SCAN single point (4 atoms, 2,304 k-points): 24 s on 16 vCPUs (AMD EPYC).", "Together these used 33 vCPU-minutes."]}}